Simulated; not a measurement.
{"formula": "Rb2CdCr2O8·2H2O", "space_group": "P-1", "property": "band gap", "method": {"name": "HSE06, without phonons or spin–orbit coupling, but for the values that name the coupling", "program": "dft", "known_error": "We have no test on chromates, and in our tests on 35 oxides of other early transition metals with wide gaps, HSE06 lay 1.0 eV above the measured edge of absorption on average."}, "notes": ["The chromate ion also absorbs light below this gap, by an excitation within the ion, so the gap is no edge of absorption.", "HSE06's band edges were sought on its k-mesh, at points where the ground state's bands lie at or near their edges, and where its own levels pointed to a narrower gap. So a place that symmetry doesn't fix is usually taken from those bands, and is only rough.", "Coordinates of k are in the reciprocal axes of the conventional cell."], "values": {"band_gap_eV": 4.13, "gap_type": "indirect", "valence_top_at": "zone-boundary point k = (0.5, 0.5, 0.5)", "conduction_bottom_at": "zone-boundary point k = (0.5, 0, 0.5)", "least_direct_gap_eV": 4.21, "least_direct_gap_at": "near k = (0.42, 0.23, 0.42)", "band_gap_with_spin_orbit_eV": 4.13}, "structure": {"cell": {"a": 6.818, "b": 7.713, "c": 11.365, "alpha": 72.77, "beta": 75.24, "gamma": 69.06}, "sites": [["Rb", "2i", 0.2001, 0.2474, 0.0981], ["Rb", "2i", 0.2644, 0.73, 0.4215], ["Cd", "2i", 0.2489, 0.031, 0.7532], ["Cr", "2i", 0.2689, 0.2232, 0.4154], ["Cr", "2i", 0.2661, 0.7713, 0.0756], ["O", "2i", 0.0604, 0.3815, 0.3612], ["O", "2i", 0.1073, 0.8812, 0.1863], ["O", "2i", 0.1505, 0.6482, 0.0403], ["O", "2i", 0.19, 0.098, 0.5536], ["O", "2i", 0.2499, 0.7214, 0.7689], ["O", "2i", 0.2817, 0.3269, 0.7247], ["O", "2i", 0.3218, 0.9338, 0.9505], ["O", "2i", 0.393, 0.0792, 0.3183], ["O", "2i", 0.4315, 0.3286, 0.4256], ["O", "2i", 0.4901, 0.6336, 0.1248], ["H", "2i", 0.1544, 0.4347, 0.7064], ["H", "2i", 0.3154, 0.6299, 0.8386], ["H", "2i", 0.3431, 0.3481, 0.7866], ["H", "2i", 0.3588, 0.6923, 0.6955]], "relaxed_in": "r²SCAN", "starting_structure": "a calculated one from the Materials Project"}, "ground_state": {"method": "r²SCAN", "program": "dft", "energy_above_hull_meV_per_atom": 0, "band_gap_eV": 3.0, "magnetic_order": "none"}, "notes_on_the_results": {"notes": ["Spin–orbit coupling doesn't change the gap in r²SCAN on this structure, and so is taken not to change HSE06's."]}, "run_times": {"this_property": ["HSE06 single point with band energies (38 atoms, 12 k-points, bands at 7 k-points): 60 s on 16 vCPUs (AMD EPYC).", "r²SCAN+SOC single point with band energies (38 atoms, 18 k-points, with a search for the band edges over many further k-points): 45 s on 16 vCPUs (AMD EPYC).", "Together these used 28 vCPU-minutes.", "Of these, the runs added for a study of the band edges with spin–orbit coupling (methods run: r²SCAN+SOC) used 12 vCPU-minutes.", "A calculation may also rest on runs that weren't added for it."]}}